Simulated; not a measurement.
{"formula": "SrCaMnWO6", "space_group": "F-43m", "property": "band gap", "method": {"name": "HSE06, without phonons or spin–orbit coupling, but for the values that name the coupling", "program": "dft", "known_error": "In our tests on 44 magnetic insulators of 3d metals, HSE06 missed the measured gap, mostly an edge of absorption, by 0.7 eV on average, and was usually too wide."}, "notes": ["Whether the gap is direct is judged in the zone of the magnetic cell, which is twice as large as the crystal's primitive cell and folds its bands.", "Excitations within a partly filled d shell can absorb light far below this gap.", "That is with the moments along c, and is only an estimate, since a magnet's band edges may be other states in the two methods.", "The remaining notes are on the crystal's structure and ground state.", "r²SCAN+U can choose the wrong magnetic order, or give one to a crystal that really has none."], "structure": {"cell": {"a": 8.003}, "sites": [["Sr", "4a", 0, 0, 0], ["Ca", "4b", 0.5, 0.5, 0.5], ["Mn", "4c", 0.25, 0.25, 0.25], ["W", "4d", 0.75, 0.75, 0.75], ["O", "24g", 0.5117, 0.25, 0.25]], "relaxed_in": "r²SCAN+U (U = 1.7 eV on Mn and 3 eV on W)", "starting_structure": "a calculated one from the Materials Project"}, "values": {"band_gap_eV": 2.58, "gap_type": "direct", "least_direct_gap_eV": 2.58, "band_gap_with_spin_orbit_eV": 2.53, "sizes_of_the_largest_moments_within_atomic_spheres_μB": {"Mn": 4.14}}, "ground_state": {"method": "r²SCAN+U", "program": "dft", "energy_above_hull_meV_per_atom": 95, "band_gap_eV": 1.71, "band_gap_with_spin_orbit_eV": 1.67, "magnetic_order": "antiferromagnetic"}, "notes_on_the_results": {"notes": ["The gap with spin–orbit coupling is HSE06's, less the 0.05 eV that the coupling takes from the gap in r²SCAN+U on this structure."]}, "run_times": {"this_property": ["HSE06 single point (20 atoms, 32 k-points, spin-polarised): 33 s on 16 vCPUs (AMD EPYC)."]}}